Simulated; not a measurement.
{"formula": "Sr2Pd2Ga", "space_group": "C2/c", "property": "plasma frequency and Fermi velocity", "method": {"name": "r²SCAN", "program": "The DFT code and BoltzTraP2 26.3.1", "known_error": "In our tests on 28 metals, its plasma frequencies missed the measured ones by 13% in the median and were mostly too high, most of all in the magnets Fe and FeSn, at 1.7 and 2.6 times the measured."}, "notes": ["BoltzTraP2 interpolated the bands from 4991 irreducible k-points. The sums over the Fermi surface are at 300 K, without spin–orbit coupling. The plasma frequency is Drude's, unscreened. All electrons are taken to have one mean free path λ, which isn't calculated. Correlations that make electrons heavier are left out."], "structure": {"cell": {"a": 10.186, "b": 6, "c": 8.038, "beta": 102.44}, "sites": [["Sr", "8f", 0.15, 0.1319, 0.1485], ["Pd", "8f", 0.1251, 0.3707, 0.5037], ["Ga", "4e", 0, 0.6184, 0.25]], "relaxed_in": "r²SCAN", "starting_structure": "a calculated one from the Alexandria database"}, "values": {"plasma_frequency_eV": 2.51, "rms_fermi_velocity_1e5_m_per_s": 5.06, "resistivity_times_mean_free_path_1e-16_ohm_m2": 42.3, "lowest_plasma_frequency_eV": 1.86, "highest_plasma_frequency_eV": 3.4, "resistivity_times_mean_free_path_along_best_axis_1e-16_ohm_m2": 25.0, "resistivity_times_mean_free_path_along_worst_axis_1e-16_ohm_m2": 65.2}, "ground_state": {"method": "r²SCAN", "program": "dft", "energy_above_hull_meV_per_atom": 0, "magnetic_order": "none"}, "notes_on_the_results": {"notes": ["The plasma frequency is 3.40 eV at 13° from c, 1.97 at 13° from the normal to the bc plane and 1.86 along b, with a root mean square of 2.51. On their own k-mesh, these sums have 0.23 states per eV and atom at the Fermi level.", "The resistivity times λ is 25.0 × 10⁻¹⁶ Ω m² at 13° from c, 64.3 at 13° from the normal to the bc plane and 65.2 along b, with a harmonic mean of 42.3."]}, "run_times": {"this_property": ["r²SCAN single point with band energies, 13 runs (10 atoms, 192 k-points): from 16 s (bands at 320 k-points) to 55 s (bands at 1,248 k-points) on 16 vCPUs (AMD EPYC), summing to 8.0 min.", "BoltzTraP2, band interpolation and Boltzmann transport, 4 runs (10 atoms, 6 bands): from 3 s (88 irreducible k-points) to 13 s (1,783 irreducible k-points) on 4 vCPUs (AMD EPYC), summing to 25 s.", "BoltzTraP2, band interpolation and Boltzmann transport (10 atoms, 6 bands, 4,991 irreducible k-points): 58 s on 32 vCPUs (Intel Xeon).", "Together these used 2.7 vCPU-hours."]}}